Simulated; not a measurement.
{"formula": "V", "space_group": "Im-3m", "property": "sound speeds, the Debye temperature, and rough estimates of the thermal conductivity", "method": {"name": "Christoffel's equation for sound, starting from the crystal as relaxed in vdW-DF2", "program": "VASP 6.6.1", "run_in": "vdW-DF2", "by_quantity": ["Debye temperature, longitudinal speed of sound, transverse speed of sound: vdW-DF2, from the elastic constants"], "in_general": "The elastic constants, from strained cells in the ground state's own method, give the speeds and the Debye temperature. Cahill's model gives the conductivity of a glass, and Slack's formula a rough one for the crystal, with no scattering calculated and the anharmonicity guessed from Poisson's ratio. In our test on 51 measured crystals, with r²SCAN's elastic constants, Slack's was typically off by a factor of 2.6, either way. The ground state's own program gives the stresses. Our own scripts fit the elastic constants to them, and apply the published formulas."}, "structure": {"cell": {"a": 3.043}, "sites": [["V", "2a", 0, 0, 0]], "relaxed_in": "vdW-DF2", "starting_structure": "a measured one from the Crystallography Open Database"}, "values": {"longitudinal_sound_speed_of_a_polycrystal_in_km/s": 5.71, "shear_sound_speed_of_a_polycrystal_in_km/s": 1.88, "Debye_mean_of_the_sound_speeds_in_km/s": 2.03, "highest_sound_speed_in_any_direction_in_km/s": 6.26, "lowest_sound_speed_in_any_direction_in_km/s": 1.34, "acoustic_impedance_of_a_polycrystal_in_MRayl": 34.3, "Debye_temperature_from_the_elastic_constants_in_K": 250, "least_lattice_thermal_conductivity_at_300_K_by_Cahill's_model_in_W/(m_K)": 0.79, "lattice_thermal_conductivity_at_300_K_by_Slack's_formula_in_W/(m_K)": null}, "notes_on_the_results": {"notes": ["Sound, from the elastic constants by VASP's vdW-DF2: in a polycrystal 5.71 km/s lengthwise and 1.88 in shear, from a bulk modulus of 168 GPa, a shear modulus of 21.3 GPa and a density of 6.01 g/cm³. Its acoustic impedance is 34.3 MRayl.", "The three waves' speeds in km/s are 6.26, 1.34 and 1.34 along a. Over all directions they range from 1.34 to 6.26.", "Debye temperature: 250 K, from a mean speed of 2.03 km/s, which is over the single crystal's directions and weights the slowest waves most.", "Cahill's model gives 0.79 W/(m K) at 300 K for the conductivity that its lattice would have as a glass, which is roughly the least that it could have.", "In vdW-DF2 it is a metal, whose electrons carry and scatter heat, so Slack's estimate is left out."]}, "run_times": {"this_calculation": ["The learned potential PET-OMat, finite-difference Hessian to precondition DFT's relaxation, 2 runs (1 atom): 1 to 2 s each on 4 vCPUs (AMD EPYC).", "VASP, vdW-DF2 relaxation in a fixed cell for the elastic constants, 2 runs (1 atom, 31×31×31 k-mesh, 1 step): 1.7 to 1.8 min each on 16 vCPUs.", "Together these used 55 vCPU-minutes."]}}